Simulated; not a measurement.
{"formula": "Th2N2S", "space_group": "P-3m1", "property": "electric field gradients and quadrupole couplings", "method": {"name": "r²SCAN", "program": "dft", "known_error": "In our tests on 74 crystals, 83 quadrupole couplings of various elements lay typically 10% from the measured ones, and within 25% four times in five, though small ones can be far off."}, "notes": ["The gradients are for atoms at rest. Vzz is the tensor's principal value of largest size. A coupling is the size of eQVzz/h, for the isotope's tabulated quadrupole moment Q (Stone, IAEA, INDC(NDS)-0833, 2021).", "Spin–orbit coupling is left out, which can move the gradients at and beside Th. In our tests it moved some heavy elements' by next to nothing, and Bi's in Bi₂Se₃ by over half.", "We haven't compared a gradient at Th with measurement, so the known error doesn't cover it.", "The remaining notes are on the crystal's structure and ground state.", "The gap in r²SCAN is typically 20 to 30% too narrow, by our tests."], "values": {"sites": {"Th": {"Vzz_1e21_V_per_m2": 10.9, "asymmetry": 0.0, "isotope": "229Th", "quadrupole_coupling_size_MHz": 823, "highest_NQR_line_MHz": 247}, "N": {"Vzz_1e21_V_per_m2": -0.5, "asymmetry": 0.0, "Vzz_axis": "along c (towards a neighbouring Th)", "isotope": "14N", "quadrupole_coupling_size_MHz": 0.247, "highest_NQR_line_MHz": 0.185}, "S": {"Vzz_1e21_V_per_m2": 1.43, "asymmetry": 0.0, "isotope": "33S", "quadrupole_coupling_size_MHz": 2.39, "highest_NQR_line_MHz": 1.2}}}, "structure": {"cell": {"a": 4.017, "c": 6.953}, "sites": [["Th", "2d", "1/3", "2/3", 0.2887], ["N", "2d", "1/3", "2/3", 0.6304], ["S", "1a", 0, 0, 0]], "relaxed_in": "r²SCAN", "starting_structure": "a calculated one from the Materials Project"}, "ground_state": {"method": "r²SCAN", "program": "dft", "energy_above_hull_meV_per_atom": 0, "magnetic_order": "none"}, "notes_on_the_results": {"notes": ["By Löwdin's projections, N's p orbital along the axis of Vzz holds 1.38 electrons, and the two across it 1.36 each on average. These counts move charge from anions to cations, so they compare only between sites with like neighbours, and to about 0.03 electron. In our tests an imbalance of under 0.2 electron followed the gradient poorly."]}, "run_times": {"this_property": ["r²SCAN single point with electric field gradients (5 atoms, 450 k-points): 6 s on 4 vCPUs (AMD EPYC).", "r²SCAN single point (5 atoms, 450 k-points): 5 s on 4 vCPUs (AMD EPYC).", "Together these used 44 vCPU-seconds."]}}